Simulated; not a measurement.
{"material": "Au(111) on Pb-ended PbTiO₃(100) (tetragonal perovskite structure)", "family": "metal films on oxides and halides", "design": {"metal": "Au(111)", "substrate": "PbTiO3(100):Pb"}, "interface": "Au(111) on Pb-ended PbTiO₃(100) (tetragonal perovskite structure)", "metal_structure": "fcc", "model": "A clean film on a clean face, at 0 K. It is strained to a common cell with at least six of its atoms to a layer, and never to a smaller one or a multiple of that, even where the two lattices match, so it usually meets the face at many different sites. The work of adhesion is the work to part them, or twice the metal's surface energy if that is less. The contact angle follows from it by the Young–Dupré equation.", "method": "r²SCAN+rVV10 with PAW at 450 eV, in the DFT code. The learned potential PET-MAD searched for the face's reconstruction and the film's placing, and DFT relaxed the lowest that it found, with the ceramic's lower half held and the film's outer layers rigid. There is no dipole correction. Each material's crystal and surface energy, and an insulator's band edges, were calculated once beforehand, and aren't among this design's timed runs.", "check_against_measurements": {"summary": "The work of adhesion was compared with published wetting, mostly read at second hand (Harding 1970, Ogino 1973, Li 1992, Gladkikh 2015, and others). Nearly all is of liquid drops, whose works were divided by 0.78, the median ratio of the liquids' measured tensions to the calculated surface energies. On 46 pairs, changes were 0.73 J/m² off, against 0.84 for predicting none, but changes of substrate alone were no better than predicting none, and Fe, Co and Ni on silica came out about 1 J/m² too low. So the least change is supported only for a change of metal. A single contact angle, fitted to all pairs, does better, at 0.60. Pairs that reacted in the laboratory were left out, though some are allowed here, such as Ti on MgO. The angle was not scored, and the height and the barrier are unchecked. Three pairs that were found later, on Y₂O₃ and BaTiO₃, were missed by 0.4 to 0.6 J/m², and leave those figures nearly as they are. Only 16 of the listed crystals were compared, so the rest are unchecked, as are films of Sb, Bi and compounds.", "properties": {"work of adhesion": {"bar": "missed, with an error in a change of 0.73 J/m² where at most 0.45 was allowed, and 73% of signs right where 80% were needed", "least_change_taken_as_resolved": "0.8 J/m²"}}, "failed": {"a work of adhesion's change between two substrates": "an error in a change of 0.68 J/m², against a bar of 0.45 and 0.60 for predicting no change"}}, "warnings": ["This face's ending names its highest atoms, or an ionic crystal's highest cation, which needn't make up its whole outer plane.", "There is no Hubbard U, and no spin unless the metal is a magnet, so electrons that pass to the oxide's cations are poorly described.", "There is no spin–orbit coupling, which weakens the bonds of metallic bismuth, and lowers the conduction edge of a compound of lead or bismuth."], "work_of_adhesion_J_per_m2": 0.68, "work_to_part_J_per_m2": 0.68, "work_to_part_before_sides_relax_J_per_m2": 0.7, "work_to_part_by_PET_MAD_J_per_m2": 0.29, "given_back_as_sides_relax_J_per_m2": {"film": 0.0, "ceramic": 0.01}, "contact_angle_degrees": 116, "metal_surface_energy_J_per_m2": 1.22, "ceramic_surface_energy_mean_of_both_faces_J_per_m2": 1.07, "first_layer_above_highest_ceramic_atom_angstrom": 2.88, "first_layer_to_nearest_ceramic_atom": {"Au–Ti": {"least_angstrom": 4.76, "mean_angstrom": 5.06, "film_atoms": 9, "film_atoms_near_the_least": 4, "near_means_within_angstrom": 0.35}, "Au–O": {"least_angstrom": 2.88, "mean_angstrom": 3.32, "film_atoms": 9, "film_atoms_near_the_least": 4, "near_means_within_angstrom": 0.35}, "Au–Pb": {"least_angstrom": 2.95, "mean_angstrom": 3.3, "film_atoms": 9, "film_atoms_near_the_least": 4, "near_means_within_angstrom": 0.35}}, "in_the_top_angstrom_of_a_cell_of_the_bare_face": "1 Pb and 1 O", "area_angstrom2": 65.3, "film_principal_strains": [0.0287, -0.0308], "angle_as_laid_between_film_shortest_in_plane_bond_and_face_shortest_repeat_degrees": 28.5, "k_mesh": [4, 3, 1], "electron_barrier_with_HSE06_edges_eV": 2.11, "ceramic_HSE06_gap_on_its_mesh_eV": 2.93, "barrier_range_over_the_middle_atoms_eV": 0.18, "barrier_definition": "The bulk's HSE06 conduction edge, lined up on the electrostatic potential at the slab's middle atoms, less the slab's r²SCAN+rVV10 Fermi level. The range is the span of those atoms' line-ups. That span is between single sites of a thin, relaxed slab, and isn't the mean's error. In 173 test designs the innermost atoms alone moved the mean by at most about 0.25 eV.", "bulk_HSE06_and_r2SCAN_edges_seconds_on_16_CPUs": 9, "crystals": ["PbTiO₃ is indexed in P4mm, with a = 3.874 Å, c = 4.215 Å, as DFT relaxed it. It started from the Crystallography Open Database's entry 2107521, which PET-MAD relaxed first."], "structure_relaxed_by_PET_MAD": {"cell_angstrom": [[0.0, 8.43, 0.0], [-7.749, -4.215, 0.0], [0.0, 0.0, 31.155]], "elements": ["Ti", "Ti", "Ti", "Ti", "O", "O", "O", "O", "O", "O", "O", "O", "Pb", "Pb", "Pb", "Pb", "O", "O", "O", "O", "Ti", "Ti", "Ti", "Ti", "O", "O", "O", "O", "O", "O", "O", "O", "Pb", "Pb", "Pb", "Pb", "O", "O", "O", "O", "Ti", "Ti", "Ti", "Ti", "O", "O", "O", "O", "O", "O", "O", "O", "Pb", "Pb", "Pb", "Pb", "O", "O", "O", "O", "Au", "Au", "Au", "Au", "Au", "Au", "Au", "Au", "Au", "Au", "Au", "Au", "Au", "Au", "Au", "Au", "Au", "Au", "Au", "Au", "Au", "Au", "Au", "Au", "Au", "Au", "Au", "Au", "Au", "Au", "Au", "Au", "Au", "Au", "Au", "Au"], "positions_angstrom": [[-1.937, 1.942, 5.698], [-1.937, 6.157, 5.698], [-5.812, -2.273, 5.698], [-5.812, 1.942, 5.698], [-1.938, 3.693, 5.649], [-1.938, -0.522, 5.649], [-5.812, -0.522, 5.649], [-5.812, 3.693, 5.649], [-3.875, 1.622, 5.5], [-3.875, 5.837, 5.5], [-0.0, 1.622, 5.5], [-0.0, 5.837, 5.5], [-3.874, -0.057, 7.38], [-3.874, 4.158, 7.38], [0.0, 8.373, 7.38], [0.0, 4.158, 7.38], [-1.938, 1.634, 7.504], [-1.938, 5.849, 7.504], [-5.812, -2.581, 7.504], [-5.812, 1.634, 7.504], [-1.937, 1.966, 9.474], [-1.937, 6.181, 9.474], [-5.812, -2.249, 9.474], [-5.812, 1.966, 9.474], [-1.937, 3.73, 9.474], [-1.937, -0.485, 9.474], [-5.812, -0.485, 9.474], [-5.812, 3.73, 9.474], [-3.874, 1.606, 9.474], [-3.874, 5.821, 9.474], [0.0, 1.606, 9.474], [0.0, 5.821, 9.474], [-3.874, 0.054, 11.417], [-3.874, 4.262, 11.416], [0.0, 0.048, 11.416], [0.0, 4.263, 11.416], [-1.938, 1.621, 11.38], [-1.939, 5.828, 11.379], [-5.809, -2.602, 11.378], [-5.812, 1.621, 11.381], [-1.935, 2.0, 13.408], [-1.937, 6.237, 13.39], [-5.811, -2.194, 13.391], [-5.811, 2.001, 13.407], [-1.926, 3.77, 13.391], [-1.93, -0.429, 13.349], [-5.815, -0.43, 13.349], [-5.816, 3.771, 13.389], [-3.872, 1.609, 13.361], [-3.873, 5.825, 13.342], [-7.742, -2.605, 13.348], [-7.752, 1.611, 13.348], [-3.874, 0.242, 15.347], [-3.874, 4.475, 15.322], [0.034, 0.232, 15.316], [-0.036, 4.447, 15.314], [-1.922, 1.603, 15.246], [-1.942, 5.862, 15.236], [-5.804, -2.568, 15.236], [-5.821, 1.603, 15.245], [-9.016, 2.832, 18.379], [-3.85, 5.652, 18.401], [-9.016, 8.458, 18.404], [-6.43, 4.242, 18.409], [-3.849, 11.268, 18.405], [-9.021, 5.652, 18.377], [-6.428, 9.868, 18.379], [-3.852, 8.457, 18.416], [-6.434, 7.046, 18.377], [-9.91, 4.216, 20.856], [-4.749, 7.025, 20.864], [-9.913, 1.405, 20.867], [-7.335, 5.622, 20.861], [-4.749, 4.216, 20.87], [-9.912, 7.025, 20.861], [-7.332, 2.808, 20.86], [-4.75, 9.836, 20.864], [-7.325, 8.431, 20.856], [-3.049, 9.803, 23.288], [-5.632, 8.398, 23.288], [-3.049, 6.993, 23.288], [-8.215, 6.993, 23.288], [-5.632, 5.588, 23.288], [-3.049, 4.183, 23.288], [-8.215, 4.183, 23.288], [-5.632, 2.778, 23.288], [-8.215, 1.373, 23.288], [-9.076, 2.778, 25.655], [-3.91, 5.588, 25.655], [-9.076, 8.398, 25.655], [-6.493, 4.183, 25.655], [-3.91, 11.208, 25.655], [-9.076, 5.588, 25.655], [-6.493, 9.803, 25.655], [-3.91, 8.398, 25.655], [-6.493, 6.993, 25.655]]}, "structure_relaxed_by_DFT": {"cell_angstrom": [[0.0, 8.43, 0.0], [-7.749, -4.215, 0.0], [0.0, 0.0, 31.155]], "elements": ["Ti", "Ti", "Ti", "Ti", "O", "O", "O", "O", "O", "O", "O", "O", "Pb", "Pb", "Pb", "Pb", "O", "O", "O", "O", "Ti", "Ti", "Ti", "Ti", "O", "O", "O", "O", "O", "O", "O", "O", "Pb", "Pb", "Pb", "Pb", "O", "O", "O", "O", "Ti", "Ti", "Ti", "Ti", "O", "O", "O", "O", "O", "O", "O", "O", "Pb", "Pb", "Pb", "Pb", "O", "O", "O", "O", "Au", "Au", "Au", "Au", "Au", "Au", "Au", "Au", "Au", "Au", "Au", "Au", "Au", "Au", "Au", "Au", "Au", "Au", "Au", "Au", "Au", "Au", "Au", "Au", "Au", "Au", "Au", "Au", "Au", "Au", "Au", "Au", "Au", "Au", "Au", "Au"], "positions_angstrom": [[-1.937, 1.942, 5.698], [-1.937, 6.157, 5.698], [-5.812, -2.273, 5.698], [-5.812, 1.942, 5.698], [-1.938, 3.693, 5.649], [-1.938, -0.522, 5.649], [-5.812, -0.522, 5.649], [-5.812, 3.693, 5.649], [-3.875, 1.622, 5.5], [-3.875, 5.837, 5.5], [-0.0, 1.622, 5.5], [-0.0, 5.837, 5.5], [-3.874, -0.057, 7.38], [-3.874, 4.158, 7.38], [0.0, 8.373, 7.38], [0.0, 4.158, 7.38], [-1.938, 1.634, 7.504], [-1.938, 5.849, 7.504], [-5.812, -2.581, 7.504], [-5.812, 1.634, 7.504], [-1.937, 1.966, 9.474], [-1.937, 6.181, 9.474], [-5.812, -2.249, 9.474], [-5.812, 1.966, 9.474], [-1.937, 3.73, 9.474], [-1.937, -0.485, 9.474], [-5.812, -0.485, 9.474], [-5.812, 3.73, 9.474], [-3.874, 1.606, 9.474], [-3.874, 5.821, 9.474], [0.0, 1.606, 9.474], [0.0, 5.821, 9.474], [-3.875, 0.034, 11.355], [-3.875, 4.242, 11.357], [0.002, 0.031, 11.353], [-0.002, 4.247, 11.353], [-1.94, 1.615, 11.394], [-1.939, 5.822, 11.39], [-5.81, -2.608, 11.39], [-5.809, 1.616, 11.396], [-1.932, 1.972, 13.384], [-1.939, 6.2, 13.374], [-5.81, -2.23, 13.375], [-5.817, 1.969, 13.388], [-1.931, 3.749, 13.394], [-1.943, -0.455, 13.376], [-5.807, -0.455, 13.375], [-5.818, 3.746, 13.4], [-3.875, 1.604, 13.356], [-3.875, 5.813, 13.336], [-7.744, -2.613, 13.333], [-7.753, 1.601, 13.336], [-3.869, 0.178, 15.224], [-3.875, 4.41, 15.237], [0.025, 0.156, 15.213], [-0.03, 4.369, 15.212], [-1.919, 1.562, 15.244], [-1.94, 5.809, 15.232], [-5.811, -2.62, 15.235], [-5.83, 1.554, 15.251], [-8.97, 2.764, 18.1], [-3.795, 5.58, 18.168], [-8.937, 8.392, 18.155], [-6.401, 4.178, 18.154], [-3.797, 11.214, 18.13], [-8.984, 5.592, 18.093], [-6.359, 9.81, 18.08], [-3.8, 8.388, 18.162], [-6.373, 6.976, 18.094], [-9.888, 4.198, 20.508], [-4.737, 7.007, 20.522], [-9.886, 1.39, 20.523], [-7.327, 5.61, 20.504], [-4.738, 4.196, 20.528], [-9.895, 7.007, 20.513], [-7.317, 2.786, 20.506], [-4.733, 9.821, 20.51], [-7.293, 8.416, 20.504], [-3.088, 9.843, 22.856], [-5.67, 8.438, 22.856], [-3.088, 7.033, 22.856], [-8.253, 7.033, 22.856], [-5.67, 5.628, 22.856], [-3.088, 4.223, 22.856], [-8.253, 4.223, 22.856], [-5.67, 2.818, 22.856], [-8.253, 1.413, 22.856], [-9.114, 2.818, 25.224], [-3.949, 5.628, 25.224], [-9.114, 8.438, 25.224], [-6.532, 4.223, 25.224], [-3.949, 11.248, 25.224], [-9.114, 5.628, 25.224], [-6.532, 9.843, 25.224], [-3.949, 8.438, 25.224], [-6.532, 7.033, 25.224]]}, "run_times": ["search of a film's placings with PET-MAD (96 atoms): 37 s on 16 vCPUs (Intel Xeon).", "r²SCAN+rVV10 relaxation of a slab, 5 runs (36 to 96 atoms): 64 to 597 s each on 16 vCPUs (AMD EPYC).", "r²SCAN+rVV10 levels of a slab (96 atoms): 89 s on 16 vCPUs (AMD EPYC)."]}